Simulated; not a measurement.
{"formula": "MnTe2", "space_group": "P-3m1", "property": "magnetic moments under pressure", "method": {"name": "r²SCAN+rVV10, from cells of slightly less and more volume with the shape and atoms relaxed, at 0 K", "program": "dft", "known_error": "In our tests of r²SCAN on three strongly magnetic metals, the net moment's fall with pressure was within 12% of the measured one in two of them, but three times too small in YFe₂, and in 29 crystals whose d ln m/d ln V was 1 or more, another meta-GGA found no magnetic order in half, and typically differed by a factor of two in the rest."}, "notes": ["Its molecules, chains or layers are only weakly bound to one another, so the modulus, and any slope per GPa, is rough.", "The values leave out spin–orbit coupling.", "The remaining notes are on the crystal's structure and ground state.", "r²SCAN+rVV10 can give a metal moments that are too large, or that the real one lacks, and can choose the wrong order.", "r²SCAN's large moments on Mn made several metals' volumes over 5% too large in our tests."], "structure": {"cell": {"a": 3.916, "c": 5.943}, "sites": [["Mn", "1a", 0, 0, 0], ["Te", "2d", "1/3", "2/3", 0.253]], "relaxed_in": "r²SCAN+rVV10", "starting_structure": "a calculated one from the Alexandria database"}, "values": {"log_moment_slope_with_log_volume": 0.51, "hydrostatic_bulk_modulus_GPa": 33.9}, "measured": ["Measured on MnTe2 (Pa-3): bulk modulus 34.6 GPa (high-pressure neutron powder diffraction).", "Measured on MnTe2 (pyrite, Pa-3): bulk modulus 32.4 GPa."], "ground_state": {"method": "r²SCAN+rVV10", "program": "dft", "energy_above_hull_meV_per_atom": 0, "magnetic_order": "ferromagnetic"}, "notes_on_the_results": {"notes": ["With 2% less and more volume (steps of 0.02 in ln V), and the shape and atoms relaxed, in the same magnetic order, the pressure changes by +0.72 and −0.63 GPa, which is a bulk modulus of 33.9 GPa. Each 1% of volume changes a by 0.19% and c by 0.63%.", "The integral of the spin density's size, which is 1.51 μB per atom, changes by −1.06% when squeezed and by +1.00% when stretched, so d ln m/d ln V is 0.51. The net moment changes by +0.009 and −0.008 μB per formula unit."]}, "run_times": {"this_property": ["r²SCAN+rVV10 relaxation in a fixed cell, 5 runs (3 atoms, 3,179 k-points, spin-polarised): from 10 s (3 steps) to 39 s (1 step) on 16 vCPUs, summing to 1.9 min."]}}